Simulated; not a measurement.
{"material": "GaAs₀.₉₃₇₅P₀.₀₆₂₅/Ge on Ge(110)", "family": "junctions between semiconductors of different families", "design": {"substrate": "Ge", "face": "110", "first": "GaAs0.9375P0.0625", "second": "Ge"}, "junction": "GaAs₀.₉₃₇₅P₀.₀₆₂₅/Ge on Ge(110)", "substrate": "Ge", "face": "110", "method": "VASP. Each layer is strained to the substrate's lattice and relaxed in r²SCAN+rVV10. Its band edges are HSE06's, plus the shift that spin–orbit coupling gives the valence edge in r²SCAN. A superlattice of the two, relaxed in r²SCAN, lines them up. An alloy's conduction edge is the centre of its lowest unfolded valley. Its valence edge comes from the centre of its cell's three top levels, split again by the standard three-band formula, with its parents' calculated splitting under this strain and the cell's own strength of spin–orbit coupling.", "check_against_measurements": {"summary": "Against 14 measured junctions between families, the barrier for holes missed by 0.38 eV on average and by up to 0.75. Ten have germanium or its tin alloy as one side, six of them from one laboratory, and all ten steps came out too large in size. Only two join a III–V to a II–VI, and both came out about 0.2 eV too small. The other two, with silicon and copper chloride, came out 0.6 eV too small, and silicon-rich layers were left out of these rules after that was seen. Ten were measured on (001), where the offset depends on the interface's make-up, and all were calculated on (110). Barriers for electrons missed by 0.34 on average, their changes were no better than predicting none, and the gaps weren't scored.", "properties": {"barrier for holes": {"bar": "missed, with values 0.38 eV off on average against a bar of 0.34, though its error in a change is 0.17 where predicting no change has 0.49", "least_change_taken_as_resolved": "0.65 eV"}}, "failed": {"barrier for electrons": "an error in a change of 0.34 eV, against a bar of 0.17 and 0.33 for predicting no change"}}, "limits": "The atoms are at rest and the interfaces abrupt. Each layer is taken as coherent and uniform, whether or not it could be grown so. This method's gaps are mostly too small, by up to about 0.3 eV in cubic III–V compounds, 0.5 in cubic II–VI ones and 0.9 in ZnO, so it can close a narrow gap that is really open. Real interfaces between families mix and dope each other, which is left out. Against the centre of the top levels in cells of 256 atoms, in r²SCAN without spin–orbit coupling, an alloy's valence edge was mostly within 0.04 eV, but up to 0.12 too low in alloys of very unlike anions, whose highest, partly localised level lay up to 0.18 above it. The small cell also mixes the valleys, so the conduction edge can lie 0.3 eV above the cell's lowest level, and is then uncertain by about 0.1.", "definition": "A barrier is the step in energy that a carrier meets in passing from the first layer into the second, as the mean of the superlattice's two interfaces. For electrons it is the second layer's conduction edge less the first's, and for holes the first layer's valence edge less the second's.", "barriers_eV": {"HSE06": {"electrons": -0.03, "holes": -0.605}, "HSE06 with spin–orbit coupling": {"electrons": -0.03, "holes": -0.603}}, "alignment_as_calculated": "of type I, with both carriers in the second layer, though its smaller barrier is near enough to zero for the method's error to change the type", "first_layer": {"material": "GaAs0.9375P0.0625", "cell": "one special quasirandom structure of 32 atoms", "unstrained_a_by_Vegards_law_A": 5.638, "mean_strain_in_plane_percent": 0.21, "strain_along_growth_axis_percent": -0.15, "mean_tensile_stress_in_plane_GPa": 0.4, "mean_bond_lengths_A": {"Ga–As": 2.448, "Ga–P": 2.385}, "band_gap_eV": {"HSE06": 1.447, "HSE06 with spin–orbit coupling": 1.35}, "HSE06_valleys_above_conduction_edge_eV": {"Γ": [0.0], "L": [0.31, 0.31, 0.34, 0.34], "Δ": [0.57, 0.57, 0.58], "X": [0.6, 0.6, 0.61]}, "splitting_of_top_two_valence_bands_from_its_parents_under_this_strain_eV": 0.016, "small_cells_own_highest_level_above_the_valence_edge_eV": 0.002, "structure_before_relaxing": {"cell_A": [[7.99, 0.0, 0.0], [0.0, 11.3, 0.0], [0.0, 0.0, 7.963]], "symbols": ["Ga", "As", "Ga", "As", "Ga", "As", "Ga", "As", "Ga", "As", "Ga", "As", "Ga", "As", "Ga", "As", "Ga", "As", "Ga", "As", "Ga", "As", "Ga", "As", "Ga", "As", "Ga", "As", "Ga", "As", "Ga", "P"], "positions_A": [[0.0, 0.0, 0.995], [0.0, 1.412, 2.986], [1.998, 2.825, 2.986], [1.998, 4.238, 0.995], [0.0, 0.0, 4.977], [0.0, 1.412, 6.968], [1.998, 2.825, 6.968], [1.998, 4.238, 4.977], [0.0, 5.65, 0.995], [0.0, 7.062, 2.986], [1.998, 8.475, 2.986], [1.998, 9.888, 0.995], [0.0, 5.65, 4.977], [0.0, 7.062, 6.968], [1.998, 8.475, 6.968], [1.998, 9.888, 4.977], [3.995, 0.0, 0.995], [3.995, 1.412, 2.986], [5.993, 2.825, 2.986], [5.993, 4.238, 0.995], [3.995, 0.0, 4.977], [3.995, 1.412, 6.968], [5.993, 2.825, 6.968], [5.993, 4.238, 4.977], [3.995, 5.65, 0.995], [3.995, 7.062, 2.986], [5.993, 8.475, 2.986], [5.993, 9.888, 0.995], [3.995, 5.65, 4.977], [3.995, 7.062, 6.968], [5.993, 8.475, 6.968], [5.993, 9.888, 4.977]]}, "structure_after_relaxing": {"cell_A": [[7.99, 0.0, 0.0], [0.0, 11.3, 0.0], [0.0, 0.0, 7.962]], "symbols": ["Ga", "As", "Ga", "As", "Ga", "As", "Ga", "As", "Ga", "As", "Ga", "As", "Ga", "As", "Ga", "As", "Ga", "As", "Ga", "As", "Ga", "As", "Ga", "As", "Ga", "As", "Ga", "As", "Ga", "As", "Ga", "P"], "positions_A": [[-0.002, -0.001, 0.995], [-0.008, 1.401, 2.994], [1.998, 2.811, 2.994], [1.998, 4.238, 0.995], [-0.047, -0.039, 4.976], [-0.008, 1.401, 6.958], [1.998, 2.811, 6.958], [1.998, 4.239, 4.976], [-0.006, 5.66, 0.995], [-0.008, 7.076, 2.993], [1.998, 8.474, 2.989], [1.998, 9.889, 0.995], [-0.0, 5.65, 4.976], [-0.008, 7.076, 6.959], [1.998, 8.474, 6.963], [1.998, 9.893, 4.976], [3.997, -0.001, 0.995], [4.003, 1.401, 2.994], [5.993, 2.822, 2.985], [5.993, 4.24, 0.995], [4.042, -0.039, 4.976], [4.003, 1.401, 6.958], [5.993, 2.822, 6.967], [5.993, 4.239, 4.976], [4.002, 5.66, 0.995], [4.003, 7.076, 2.993], [5.993, 8.51, 3.029], [5.993, 9.887, 0.995], [3.995, 5.65, 4.976], [4.003, 7.076, 6.959], [5.993, 8.51, 6.923], [5.993, 9.887, 4.976]]}}, "second_layer": {"material": "Ge", "cell": "four atoms", "unstrained_a_by_Vegards_law_A": 5.65, "mean_strain_in_plane_percent": 0.0, "strain_along_growth_axis_percent": -0.0, "mean_tensile_stress_in_plane_GPa": -0.1, "mean_bond_lengths_A": {"Ge–Ge": 2.447}, "band_gap_eV": {"HSE06": 0.812, "HSE06 with spin–orbit coupling": 0.716}, "HSE06_valleys_above_conduction_edge_eV": {"L": [-0.0, -0.0, 0.0, 0.0], "Γ": [0.09], "Δ": [0.24, 0.24, 0.24], "X": [0.44, 0.44, 0.44]}, "r2SCAN_splitting_of_top_two_valence_bands_eV": 0.0, "structure_before_relaxing": {"cell_A": [[3.995, 0.0, 0.0], [0.0, 5.65, 0.0], [0.0, 0.0, 3.995]], "symbols": ["Ge", "Ge", "Ge", "Ge"], "positions_A": [[0.0, 0.0, 0.999], [0.0, 1.412, 2.996], [1.998, 2.825, 2.996], [1.998, 4.238, 0.999]]}, "structure_after_relaxing": {"cell_A": [[3.995, 0.0, 0.0], [0.0, 5.65, 0.0], [0.0, 0.0, 3.995]], "symbols": ["Ge", "Ge", "Ge", "Ge"], "positions_A": [[0.0, 0.0, 0.999], [0.0, 1.412, 2.996], [1.998, 2.825, 2.996], [1.998, 4.238, 0.999]]}}, "superlattice_before_relaxing": {"cell_A": [[7.99, 0.0, 0.0], [0.0, 11.3, 0.0], [0.0, 0.0, 31.904]], "symbols": ["Ga", "As", "Ga", "As", "Ga", "As", "Ga", "As", "Ga", "As", "Ga", "As", "Ga", "As", "Ga", "As", "Ga", "As", "Ga", "As", "Ga", "As", "Ga", "As", "Ga", "As", "Ga", "As", "Ga", "As", "Ga", "P", "Ga", "As", "Ga", "As", "Ga", "As", "Ga", "As", "Ga", "As", "Ga", "As", "Ga", "As", "Ga", "As", "Ga", "As", "Ga", "As", "Ga", "As", "Ga", "As", "Ga", "As", "Ga", "As", "Ga", "As", "Ga", "P", "Ge", "Ge", "Ge", "Ge", "Ge", "Ge", "Ge", "Ge", "Ge", "Ge", "Ge", "Ge", "Ge", "Ge", "Ge", "Ge", "Ge", "Ge", "Ge", "Ge", "Ge", "Ge", "Ge", "Ge", "Ge", "Ge", "Ge", "Ge", "Ge", "Ge", "Ge", "Ge", "Ge", "Ge", "Ge", "Ge", "Ge", "Ge", "Ge", "Ge", "Ge", "Ge", "Ge", "Ge", "Ge", "Ge", "Ge", "Ge", "Ge", "Ge", "Ge", "Ge", "Ge", "Ge", "Ge", "Ge", "Ge", "Ge", "Ge", "Ge", "Ge", "Ge", "Ge", "Ge"], "positions_A": [[7.988, 11.299, 0.995], [7.983, 1.401, 2.994], [1.998, 2.811, 2.994], [1.998, 4.238, 0.995], [7.944, 11.261, 4.976], [7.983, 1.401, 6.958], [1.998, 2.811, 6.958], [1.998, 4.239, 4.976], [7.984, 5.66, 0.995], [7.982, 7.076, 2.993], [1.998, 8.474, 2.989], [1.998, 9.889, 0.995], [7.99, 5.65, 4.976], [7.983, 7.076, 6.959], [1.998, 8.474, 6.963], [1.998, 9.893, 4.976], [3.997, 11.299, 0.995], [4.003, 1.401, 2.994], [5.993, 2.822, 2.985], [5.993, 4.24, 0.995], [4.042, 11.261, 4.976], [4.003, 1.401, 6.958], [5.993, 2.822, 6.967], [5.993, 4.239, 4.976], [4.002, 5.66, 0.995], [4.003, 7.076, 2.993], [5.993, 8.51, 3.029], [5.993, 9.887, 0.995], [3.995, 5.65, 4.976], [4.003, 7.076, 6.959], [5.993, 8.51, 6.923], [5.993, 9.887, 4.976], [7.988, 11.299, 8.957], [7.983, 1.401, 10.955], [1.998, 2.811, 10.955], [1.998, 4.238, 8.957], [7.944, 11.261, 12.937], [7.983, 1.401, 14.92], [1.998, 2.811, 14.92], [1.998, 4.239, 12.937], [7.984, 5.66, 8.957], [7.982, 7.076, 10.954], [1.998, 8.474, 10.95], [1.998, 9.889, 8.957], [7.99, 5.65, 12.937], [7.983, 7.076, 14.921], [1.998, 8.474, 14.924], [1.998, 9.893, 12.937], [3.997, 11.299, 8.957], [4.003, 1.401, 10.955], [5.993, 2.822, 10.947], [5.993, 4.24, 8.957], [4.042, 11.261, 12.937], [4.003, 1.401, 14.92], [5.993, 2.822, 14.928], [5.993, 4.239, 12.937], [4.002, 5.66, 8.957], [4.003, 7.076, 10.954], [5.993, 8.51, 10.991], [5.993, 9.887, 8.957], [3.995, 5.65, 12.937], [4.003, 7.076, 14.921], [5.993, 8.51, 14.884], [5.993, 9.887, 12.937], [7.99, 0.0, 16.922], [7.99, 1.412, 18.919], [1.998, 2.825, 18.919], [1.998, 4.238, 16.922], [7.99, 0.0, 20.917], [7.99, 1.412, 22.915], [1.998, 2.825, 22.915], [1.998, 4.238, 20.917], [7.99, 0.0, 24.912], [7.99, 1.412, 26.91], [1.998, 2.825, 26.91], [1.998, 4.238, 24.912], [7.99, 0.0, 28.907], [7.99, 1.412, 30.905], [1.998, 2.825, 30.905], [1.998, 4.238, 28.907], [7.99, 5.65, 16.922], [7.99, 7.062, 18.919], [1.998, 8.475, 18.919], [1.998, 9.888, 16.922], [7.99, 5.65, 20.917], [7.99, 7.062, 22.915], [1.998, 8.475, 22.915], [1.998, 9.888, 20.917], [7.99, 5.65, 24.912], [7.99, 7.062, 26.91], [1.998, 8.475, 26.91], [1.998, 9.888, 24.912], [7.99, 5.65, 28.907], [7.99, 7.062, 30.905], [1.998, 8.475, 30.905], [1.998, 9.888, 28.907], [3.995, 0.0, 16.922], [3.995, 1.412, 18.919], [5.993, 2.825, 18.919], [5.993, 4.238, 16.922], [3.995, 0.0, 20.917], [3.995, 1.412, 22.915], [5.993, 2.825, 22.915], [5.993, 4.238, 20.917], [3.995, 0.0, 24.912], [3.995, 1.412, 26.91], [5.993, 2.825, 26.91], [5.993, 4.238, 24.912], [3.995, 0.0, 28.907], [3.995, 1.412, 30.905], [5.993, 2.825, 30.905], [5.993, 4.238, 28.907], [3.995, 5.65, 16.922], [3.995, 7.062, 18.919], [5.993, 8.475, 18.919], [5.993, 9.888, 16.922], [3.995, 5.65, 20.917], [3.995, 7.062, 22.915], [5.993, 8.475, 22.915], [5.993, 9.888, 20.917], [3.995, 5.65, 24.912], [3.995, 7.062, 26.91], [5.993, 8.475, 26.91], [5.993, 9.888, 24.912], [3.995, 5.65, 28.907], [3.995, 7.062, 30.905], [5.993, 8.475, 30.905], [5.993, 9.888, 28.907]]}, "superlattice_after_relaxing": {"cell_A": [[7.99, 0.0, 0.0], [0.0, 11.3, 0.0], [0.0, 0.0, 31.904]], "symbols": ["Ga", "As", "Ga", "As", "Ga", "As", "Ga", "As", "Ga", "As", "Ga", "As", "Ga", "As", "Ga", "As", "Ga", "As", "Ga", "As", "Ga", "As", "Ga", "As", "Ga", "As", "Ga", "As", "Ga", "As", "Ga", "P", "Ga", "As", "Ga", "As", "Ga", "As", "Ga", "As", "Ga", "As", "Ga", "As", "Ga", "As", "Ga", "As", "Ga", "As", "Ga", "As", "Ga", "As", "Ga", "As", "Ga", "As", "Ga", "As", "Ga", "As", "Ga", "P", "Ge", "Ge", "Ge", "Ge", "Ge", "Ge", "Ge", "Ge", "Ge", "Ge", "Ge", "Ge", "Ge", "Ge", "Ge", "Ge", "Ge", "Ge", "Ge", "Ge", "Ge", "Ge", "Ge", "Ge", "Ge", "Ge", "Ge", "Ge", "Ge", "Ge", "Ge", "Ge", "Ge", "Ge", "Ge", "Ge", "Ge", "Ge", "Ge", "Ge", "Ge", "Ge", "Ge", "Ge", "Ge", "Ge", "Ge", "Ge", "Ge", "Ge", "Ge", "Ge", "Ge", "Ge", "Ge", "Ge", "Ge", "Ge", "Ge", "Ge", "Ge", "Ge", "Ge", "Ge"], "positions_A": [[7.99, 11.276, 0.966], [7.981, 1.315, 3.01], [1.998, 2.719, 3.004], [1.998, 4.194, 1.034], [7.943, 11.186, 4.99], [7.983, 1.329, 6.966], [1.998, 2.738, 6.955], [1.998, 4.165, 4.973], [7.988, 5.631, 0.977], [7.98, 6.996, 3.01], [1.998, 8.388, 2.991], [1.998, 9.846, 1.015], [7.99, 5.575, 4.988], [7.983, 7.003, 6.966], [1.998, 8.401, 6.957], [1.998, 9.819, 4.971], [3.996, 11.276, 0.966], [4.004, 1.315, 3.01], [5.993, 2.734, 2.984], [5.993, 4.197, 1.015], [4.043, 11.186, 4.99], [4.003, 1.329, 6.966], [5.993, 2.75, 6.96], [5.993, 4.164, 4.968], [3.998, 5.631, 0.977], [4.005, 6.996, 3.01], [5.993, 8.43, 3.045], [5.993, 9.849, 1.033], [3.995, 5.575, 4.988], [4.003, 7.003, 6.966], [5.993, 8.435, 6.923], [5.993, 9.814, 4.983], [7.988, 11.225, 8.96], [7.983, 1.328, 10.958], [1.998, 2.736, 10.94], [1.998, 4.165, 8.948], [7.944, 11.176, 12.933], [7.982, 1.356, 14.899], [1.998, 2.783, 14.941], [1.998, 4.155, 12.92], [7.985, 5.587, 8.959], [7.983, 7.001, 10.958], [1.998, 8.399, 10.938], [1.998, 9.816, 8.948], [7.99, 5.563, 12.935], [7.982, 7.036, 14.897], [1.998, 8.451, 14.95], [1.998, 9.81, 12.921], [3.998, 11.225, 8.96], [4.003, 1.328, 10.958], [5.993, 2.748, 10.934], [5.993, 4.168, 8.947], [4.042, 11.176, 12.933], [4.004, 1.356, 14.899], [5.993, 2.798, 14.955], [5.993, 4.155, 12.923], [4.001, 5.587, 8.959], [4.003, 7.001, 10.958], [5.993, 8.433, 10.977], [5.993, 9.813, 8.95], [3.995, 5.563, 12.935], [4.004, 7.036, 14.897], [5.993, 8.495, 14.894], [5.993, 9.808, 12.91], [7.99, 0.023, 16.956], [7.991, 1.503, 18.911], [1.998, 2.92, 18.921], [1.998, 4.265, 16.879], [7.991, 0.077, 20.906], [7.99, 1.486, 22.908], [1.998, 2.899, 22.922], [1.998, 4.314, 20.926], [7.99, 0.075, 24.907], [7.99, 1.487, 26.903], [1.998, 2.9, 26.922], [1.998, 4.312, 24.921], [7.991, 0.088, 28.903], [7.992, 1.444, 30.932], [1.998, 2.856, 30.879], [1.998, 4.326, 28.917], [7.987, 5.679, 16.945], [7.992, 7.147, 18.909], [1.998, 8.562, 18.926], [1.998, 9.914, 16.895], [7.99, 5.726, 20.908], [7.99, 7.138, 22.908], [1.998, 8.55, 22.923], [1.998, 9.963, 20.926], [7.99, 5.726, 24.907], [7.99, 7.139, 26.903], [1.998, 8.551, 26.92], [1.998, 9.962, 24.921], [7.99, 5.738, 28.902], [7.992, 7.089, 30.934], [1.998, 8.5, 30.871], [1.998, 9.975, 28.915], [3.996, 0.023, 16.956], [3.994, 1.503, 18.911], [5.993, 2.915, 18.927], [5.993, 4.266, 16.894], [3.995, 0.077, 20.906], [3.996, 1.486, 22.908], [5.993, 2.9, 22.923], [5.993, 4.313, 20.928], [3.995, 0.075, 24.907], [3.996, 1.487, 26.903], [5.993, 2.901, 26.92], [5.993, 4.312, 24.921], [3.995, 0.088, 28.903], [3.994, 1.444, 30.932], [5.993, 2.851, 30.87], [5.993, 4.325, 28.914], [3.998, 5.679, 16.945], [3.994, 7.147, 18.909], [5.993, 8.559, 18.911], [5.993, 9.916, 16.878], [3.995, 5.726, 20.908], [3.995, 7.138, 22.908], [5.993, 8.552, 22.918], [5.993, 9.962, 20.916], [3.996, 5.726, 24.907], [3.995, 7.139, 26.903], [5.993, 8.552, 26.924], [5.993, 9.962, 24.92], [3.996, 5.738, 28.902], [3.993, 7.089, 30.934], [5.993, 8.496, 30.886], [5.993, 9.974, 28.925]]}, "run_times": ["r²SCAN+rVV10 relaxation of a strained layer in VASP, 2 runs (4 to 32 atoms): 65 to 1,000 s each on 16 vCPUs (AMD EPYC, Intel Xeon).", "r²SCAN and HSE06 levels of a strained layer in VASP, 2 runs (4 to 32 atoms): 246 to 1,422 s each on 16 vCPUs (AMD EPYC, Intel Xeon).", "r²SCAN levels of a strained layer, without and with spin–orbit coupling, in VASP, 2 runs (4 to 32 atoms): 62 to 669 s each on 16 vCPUs (AMD EPYC, Intel Xeon).", "r²SCAN relaxation of the superlattice in VASP (128 atoms): 2,757 s on 60 vCPUs (AMD EPYC)."]}